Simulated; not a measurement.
{"formula": "KNaNb2O6", "space_group": "Pm", "property": "relaxed structure and formation energy", "method": {"name": "r²SCAN", "program": "dft", "known_error": "On oxides and halides in our tests, it missed measured formation enthalpies by 0.07 eV per atom and volumes by 1% on average. Its competing phases and elements may have used any of our builds. Put on one zero, their energies agreed within 0.13 meV per atom in nine of ten, but about one magnetic run in fifty ended in another state."}, "notes": ["A learned potential took the relaxation's first steps, and DFT finished it. No distortion of lower symmetry was looked for, except any that an order of spins or orbitals brings, so the crystal may be unstable against one.", "The hull is built from a list of measured and predicted phases of these elements, in the same method. Most of those were relaxed by a learned potential and then loosely by DFT, which in a few left the potential's cell as it was.", "In our tests the cohesive energies of 22 transition metals missed by 0.4 eV per atom on average, and a compound carries its elements' errors in proportion.", "A label such as Nb1 counts that element's sites, in the structure's order.", "The formation energy is relative to bcc K, bcc Na, bcc Nb and O₂ molecules.", "Our list of phases has no other structure of this formula, so none was compared.", "The relaxed crystal is itself among the listed phases, one from the Materials Project.", "The gap in r²SCAN is typically 20 to 30% too narrow, by our tests."], "structure": {"cell": {"a": 4.053, "b": 3.94, "c": 7.973, "beta": 90.42}, "sites": [["K", "1a", 0, 0, 0], ["Na", "1a", 0.0538, 0, 0.492], ["Nb", "1b", 0.5148, 0.5, 0.7421], ["Nb", "1b", 0.5183, 0.5, 0.248], ["O", "1a", 0.4718, 0, 0.2652], ["O", "1a", 0.4679, 0, 0.7565], ["O", "1b", 0.4635, 0.5, 0.5073], ["O", "1b", 0.481, 0.5, 0.0099], ["O", "1b", 0.9719, 0.5, 0.751], ["O", "1b", 0.9753, 0.5, 0.2636]], "relaxed_in": "r²SCAN", "before_relaxation": {"source": "a calculated one from the Materials Project", "space_group": "Pm", "cell": {"a": 4.084, "b": 4.003, "c": 8.163, "beta": 90.39}, "sites": [["K", "1a", 0, 0, 0], ["Na", "1a", 0.0196, 0, 0.4917], ["Nb", "1b", 0.512, 0.5, 0.7414], ["Nb", "1b", 0.5131, 0.5, 0.2474], ["O", "1a", 0.4732, 0, 0.2685], ["O", "1a", 0.4741, 0, 0.7589], ["O", "1b", 0.4721, 0.5, 0.5106], ["O", "1b", 0.4822, 0.5, 0.0139], ["O", "1b", 0.9763, 0.5, 0.7559], ["O", "1b", 0.9769, 0.5, 0.2675]]}}, "values": {"formation_energy_eV_per_atom": -2.747, "energy_above_hull_meV_per_atom": 12, "cohesive_energy_eV_per_atom": 5.93, "band_gap_eV": 2.43, "gap_is_direct": false, "least_direct_gap_eV": 2.82, "density_g_per_cm3": 4.49, "volume_Å3_per_atom": 12.73, "magnetic_order": "none", "dimensions_of_bonding": 3, "is_polar": true, "nearest_neighbours_Å": {"Nb–O": 1.85, "Na–O": 2.49, "K–O": 2.72}, "neighbours": {"K": "12 O at 2.72 to 3.02 Å [KO₁₂ cuboctahedron]", "Na": "12 O at 2.49 to 3.19 Å [NaO₁₂ cuboctahedron]", "Nb1 and Nb2": "6 O at 1.85 to 2.21 Å [NbO₆ octahedron, uneven bonds, angles 80 to 98°]", "O1 and O2": "2 Nb at 1.98 Å (166 to 167° apart), 2 Na (1 at 2.49 to 2.69 and 1 at 2.96 to 3.19 Å) and 2 K at 2.72 to 3.02 Å", "O3": "2 Nb at 1.88 and 2.08 Å (168° apart) and 4 Na (2 at 2.58 and 2 at 3.10 Å)", "O4": "2 Nb at 1.90 and 2.14 Å (172° apart) and 4 K (2 at 2.77 and 2 at 2.88 Å)", "O5 and O6": "2 Nb (1 at 1.85 to 1.86 and 1 at 2.20 to 2.21 Å) (173 to 176° apart), 2 K at 2.80 to 2.88 Å and 2 Na at 2.70 to 2.87 Å"}, "shortest_distances_of_other_pairs_Å": {"Na–Nb": 3.36, "K–Nb": 3.41, "K–Na": 3.93, "Nb–Nb": 3.94, "K–K": 3.94, "Na–Na": 3.94}, "lowest_mixture_of_other_formulas": [{"formula": "KNbO3", "space_group": "R3m", "share_of_atoms": 0.5, "formation_energy_eV_per_atom": -2.777, "structure_is_from": "the Materials Project"}, {"formula": "NaNbO3", "space_group": "R3c", "share_of_atoms": 0.5, "formation_energy_eV_per_atom": -2.741, "structure_is_from": "the Materials Project"}], "energy_above_that_mixture_meV_per_atom": 12}, "measured": ["Measured on Na0.5K0.5NbO3 (alloy, Amm2): density 4.46 g/cm³ (ceramic, hot pressed, 98.9% dense)."], "notes_on_the_results": {"notes": ["Through its 12 O, Na shares faces with 4 Na and 8 Nb, and corners with 4 Na. Through its 6 O, each Nb shares faces with 4 Na, and corners with 6 Nb (Nb–O–Nb 166 to 176°). That count leaves out K.", "No moments survive from a start with parallel spins.", "The band gap is indirect, from the zone-boundary point k = (0.5, 0.5, 0) to Γ. The least direct gap lies at the zone-boundary point k = (0.5, 0, 0). Here k is in the reciprocal axes of the conventional cell."]}, "run_times": {"relaxation_and_ground_state": ["r²SCAN single point (10 atoms, 64 k-points, spin-polarised): 9 s on 4 vCPUs (Intel Xeon 6975P-C).", "r²SCAN relaxation, 3 runs (10 atoms): from 13 s (64 k-points, 8 steps) to 30 s (294 k-points, 2 steps) on 4 vCPUs, summing to 63 s.", "r²SCAN single point with band energies, 3 runs (10 atoms, 64 k-points): from 11 s (bands at 11 k-points) to 18 s (bands at 168 k-points) on 4 vCPUs (Intel Xeon), summing to 44 s.", "Together these used 7.7 vCPU-minutes."]}}